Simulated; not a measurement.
{"formula": "Ba6Pd2As", "space_group": "C2/m", "property": "relaxed structure and formation energy", "method": {"name": "r²SCAN+rVV10", "program": "dft", "known_error": "On layered crystals in our tests, it missed measured formation enthalpies by 0.08 eV per atom and volumes by 1.9% on average. Its competing phases and elements may have used any of our builds. Put on one zero, their energies agreed within 0.13 meV per atom in nine of ten, but about one magnetic run in fifty ended in another state."}, "notes": ["A learned potential took the relaxation's first steps, and DFT finished it. No distortion of lower symmetry was looked for, except any that an order of spins or orbitals brings, so the crystal may be unstable against one.", "The hull is built from a list of measured and predicted phases of these elements, in the same method. Most of those were relaxed by a learned potential and then loosely by DFT, which in a few left the potential's cell as it was.", "In our tests the cohesive energies of 22 transition metals missed by 0.4 eV per atom on average, and a compound carries its elements' errors in proportion.", "The states at the Fermi level are averaged over about 0.1 eV.", "A label such as Ba1 counts that element's sites, in the structure's order.", "The formation energy is relative to bcc Ba, fcc Pd (ferromagnetic in r²SCAN+rVV10, unlike the real metal; the moments lower that metal by about 10 meV per Pd atom) and grey As.", "Our list of phases has no other structure of this formula, so none was compared."], "caution": "Some of these results are doubtful; see the notes after them.", "structure": {"cell": {"a": 17.708, "b": 4.602, "c": 11.005, "beta": 105.86}, "sites": [["Ba", "4i", 0.0397, 0, 0.3034], ["Ba", "4i", 0.2963, 0, 0.3691], ["Ba", "4i", 0.3695, 0, 0.9611], ["Pd", "4i", 0.3308, 0, 0.6627], ["As", "2a", 0, 0, 0]], "relaxed_in": "r²SCAN+rVV10", "before_relaxation": {"source": "a calculated one from the Alexandria database", "space_group": "C2/m", "cell": {"a": 17.706, "b": 4.677, "c": 11.202, "beta": 105.02}, "sites": [["Ba", "4i", 0.0393, 0, 0.3013], ["Ba", "4i", 0.2975, 0, 0.3703], ["Ba", "4i", 0.3689, 0, 0.9588], ["Pd", "4i", 0.3313, 0, 0.6638], ["As", "2a", 0, 0, 0]]}}, "values": {"formation_energy_eV_per_atom": -0.607, "energy_above_hull_meV_per_atom": 53, "cohesive_energy_eV_per_atom": 3.42, "band_gap_eV": 0.0, "states_at_fermi_level_per_eV_per_atom": 0.47, "unenhanced_sommerfeld_coefficient_mJ_per_K2_per_mol_of_atoms": 1.1, "density_g_per_cm3": 4.28, "volume_Å3_per_atom": 47.92, "magnetic_order": "ferromagnetic", "kind_of_order_is_decided_in_this_method": false, "net_moment_μB_per_formula_unit": 0.59, "dimensions_of_bonding": 2, "is_polar": false, "nearest_neighbours_Å": {"Ba–Pd": 3.12, "Ba–As": 3.21}, "neighbours": {"Ba1": "2 Pd at 3.20 Å and 1 As at 3.22 Å", "Ba2": "3 Pd (1 at 3.12 and 2 at 3.17 Å)", "Ba3": "1 Pd at 3.17 Å and 2 As at 3.21 Å", "Pd": "6 Ba (1 at 3.12, 3 at 3.17 and 2 at 3.20 Å) [octahedron, angles 86 to 93°]", "As": "6 Ba (4 at 3.21 and 2 at 3.22 Å) [AsBa₆ octahedron, angles 85 to 95°]"}, "lowest_mixture_of_other_formulas": [{"formula": "Ba2Pd", "space_group": "R3m", "share_of_atoms": 0.583, "formation_energy_eV_per_atom": -0.415, "structure_is_from": "OQMD"}, {"formula": "Ba5As3", "space_group": "P6_3/mcm", "share_of_atoms": 0.296, "formation_energy_eV_per_atom": -1.288, "structure_is_from": "the Materials Project"}, {"formula": "Ba10Pd3", "space_group": "C2", "share_of_atoms": 0.12, "formation_energy_eV_per_atom": -0.3, "structure_is_from": "our own calculations"}], "energy_above_that_mixture_meV_per_atom": 53}, "notes_on_the_results": {"notes": ["The strongest bonds, judged by their lengths, form layers, and the shortest contact between those is Ba–Ba at 4.90 Å.", "The relaxed crystal is itself among the listed phases, one from Alexandria.", "The magnetic order is undecided, since no order with opposed spins was tried. DFT often gives a metal weak moments that the real one lacks, so this one's may not be real."]}, "run_times": {"relaxation_and_ground_state": ["The learned potential PET-MAD, first guess at the structure, which DFT may not use (9 atoms): 12 s on 4 vCPUs (AMD EPYC).", "r²SCAN+rVV10 single point, 2 runs (9 atoms): 20 s (96 k-points, light settings) and 36 s (25 k-points, spin-polarised) on 4 vCPUs (AMD EPYC).", "r²SCAN+rVV10 single point, 2 runs (9 atoms, 96 k-points, spin-polarised, light settings): 24 to 26 s each on 16 vCPUs (AMD EPYC).", "r²SCAN+rVV10 relaxation, 3 runs (9 atoms): from 21 s (240 k-points, 4 steps) to 83 s (120 k-points, spin-polarised, 6 steps) on 16 vCPUs (AMD EPYC), summing to 2.5 min.", "r²SCAN+rVV10 single point with band energies (9 atoms, 240 k-points, bands at 138 k-points, spin-polarised): 74 s on 16 vCPUs (AMD EPYC).", "Together these used 78 vCPU-minutes."]}}